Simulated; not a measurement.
{"formula": "CaAu2GeS4", "space_group": "I222", "property": "band gap", "method": {"name": "HSE06, without phonons or spin–orbit coupling, but for the values that name the coupling", "program": "dft", "known_error": "In our tests on 150 semiconductors to which it gave 1 to 4 eV, HSE06 missed the measured gap by 0.3 eV on average, and was up to about 1 eV too narrow in ionic ones."}, "notes": ["The change that spin–orbit coupling makes to the gap is from HSE06 made self-consistent with it.", "In our tests on 16 gaps under 4 eV, HSE06 with the coupling was 0.2 eV narrower than measured on average, and it can be 1 eV narrower in an ionic crystal.", "Coordinates of k are in the reciprocal axes of the conventional cell."], "structure": {"cell": {"a": 6.297, "b": 6.92, "c": 8.454}, "sites": [["Ca", "2a", 0, 0, 0], ["Au", "4h", 0.5, 0.2836, 0], ["Ge", "2d", 0, 0.5, 0], ["S", "8k", 0.1973, 0.3074, 0.1552]], "relaxed_in": "r²SCAN+rVV10", "starting_structure": "a calculated one from the Alexandria database"}, "values": {"band_gap_eV": 1.71, "gap_type": "indirect", "valence_top_at": "zone-boundary point k = (0, 0, 1)", "conduction_bottom_at": "Γ", "least_direct_gap_eV": 2.17, "least_direct_gap_at": "zone-boundary point k = (0, 0, 1)", "band_gap_with_spin_orbit_eV": 1.63, "least_direct_gap_with_spin_orbit_eV": 2.09}, "ground_state": {"method": "r²SCAN+rVV10", "program": "dft", "energy_above_hull_meV_per_atom": 59, "band_gap_eV": 1.2, "band_gap_with_spin_orbit_eV": 1.12, "magnetic_order": "none"}, "run_times": {"this_property": ["HSE06 single point with band energies, 2 runs (8 atoms, bands at 1 k-point): 13 s (3×3×3 k-mesh) and 36 s (5×5×5 k-mesh) on 16 vCPUs (AMD EPYC).", "HSE06+SOC single point with band energies (8 atoms, 3×3×3 k-mesh, bands at 1 k-point): 63 s on 16 vCPUs (AMD EPYC).", "Together these used 30 vCPU-minutes."]}}